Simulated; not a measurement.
{"formula": "Sr2Eu2SbAsO", "space_group": "I4mm", "property": "Bader charges", "method": {"name": "r²SCAN+rVV10, with Bader's analysis of the density", "program": "our DFT code", "known_error": "In our tests on over 100 crystals, our DFT code's and VASP's mean charges of an element differed by 0.01 e in the median, and by about 0.3 e at most, in perchlorates, where our DFT code's match a calculation with all the electrons."}, "notes": ["A Bader charge is not an oxidation state: in a salt it's usually smaller, and in an alloy it also counts how the atoms share the space.", "Our own script averages the atoms' charges, and gives any maximum of the density on a bond between two like atoms of a non-metal or metalloid to those atoms.", "Electrons between the atoms, as in an electride, count as an atom's unless the density has a maximum there.", "The values leave out spin–orbit coupling.", "The remaining notes are on the crystal's structure and ground state.", "r²SCAN can make the volume of a compound of divalent Eu 5% too small."], "caution": "The crystal's structure or ground state is in some doubt; see the notes after the results.", "structure": {"cell": {"a": 4.802, "c": 16.86}, "sites": [["Sr", "2a", 0, 0, 0], ["Sr", "2a", 0, 0, 0.3472], ["Eu", "4b", 0, 0.5, 0.1618], ["Sb", "2a", 0, 0, 0.8022], ["As", "2a", 0, 0, 0.535], ["O", "2a", 0, 0, 0.1507]], "relaxed_in": "r²SCAN+rVV10", "starting_structure": "a calculated one from the Open Quantum Materials Database"}, "values": {"mean_charges_e": {"Sr": 1.42, "Eu": 1.31, "Sb": -2.0, "As": -1.99, "O": -1.47}, "mean_basin_volumes_Å3": {"Sr": 21.7, "Eu": 19.8, "Sb": 52.2, "As": 44.6, "O": 14.7}}, "ground_state": {"method": "r²SCAN+rVV10", "program": "our DFT code", "energy_above_hull_meV_per_atom": 3, "magnetic_order": "ferromagnetic", "kind_of_order_is_decided_in_this_method": false}, "notes_on_the_results": {"notes": ["The remaining notes are on the crystal's structure and ground state.", "The magnetic order is undecided, since the lowest states are too close to rank with confidence.", "r²SCAN puts europium's filled 4f states too high, which often closes a gap, and then makes its magnetic order unreliable. In that functional the crystal's electrons nearly fill whole bands, so the real one may well be a semiconductor.", "Spin–orbit coupling takes the ground state's density of states at the Fermi level from 0.07 to 0.47 per eV per atom.", "r²SCAN+rVV10 can choose the wrong magnetic order in a metal."]}, "run_times": {"this_property": ["Our DFT code, r²SCAN+rVV10 single point with Bader charges (7 atoms, 512 k-points, spin-polarised): 37 s on 16 vCPUs (Intel Xeon)."]}}